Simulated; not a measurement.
{"formula": "Au4Zn3In", "space_group": "Pmma", "property": "electric field gradients and quadrupole couplings", "method": {"name": "r²SCAN", "program": "dft", "known_error": "In our tests on 74 crystals, 83 quadrupole couplings of various elements lay typically 10% from the measured ones, and within 25% four times in five, though small ones can be far off."}, "notes": ["Spin–orbit coupling is left out, which can move the gradients at and beside Au and In. In our tests it moved some heavy elements' by next to nothing, and Bi's in Bi₂Se₃ by over half."], "caution": "Some of these results are doubtful; see the notes after them.", "structure": {"cell": {"a": 8.975, "b": 6.557, "c": 4.55}, "sites": [["Au", "4g", 0, 0.2326, 0], ["Au", "4k", 0.25, 0.2312, 0.4331], ["Zn", "2c", 0, 0, 0.5], ["Zn", "2e", 0.25, 0, 0.9286], ["Zn", "2f", 0.25, 0.5, 0.9555], ["In", "2d", 0, 0.5, 0.5]], "relaxed_in": "r²SCAN", "starting_structure": "a calculated one from the Alexandria database"}, "values": {"sites": null}, "ground_state": {"method": "r²SCAN", "program": "dft", "energy_above_hull_meV_per_atom": 67, "magnetic_order": "none"}, "notes_on_the_results": {"notes": ["The gradients are for atoms at rest. Vzz is the tensor's principal value of largest size, in 10²¹ V/m², and η its asymmetry. C_Q is the size of eQVzz/h, for ¹⁹⁷Au, which has spin 3/2 and Q = +547 mb (Stone, IAEA, INDC(NDS)-0833, 2021). A site's number counts its element's sites in the structure's order. None is given as a value, since a gradient at Au didn't settle.", "At Au1, Vzz = −8.83 towards a neighbouring Au and η = 0.71, so ¹⁹⁷Au has C_Q = 117 MHz and its NQR line at 63.1 MHz. A coarser mesh of k-points changes it by 18%.", "The gradient at Au2 didn't settle, since its Vzz of about +5.00 changes by 1.61 on a coarser mesh of k-points.", "By Löwdin's projections, Au1's d orbitals hold 9.76 electrons, and dxy + dx²−y² − (dxz + dyz)/2 − dz² is 0.00, with z along the axis of Vzz. These counts move charge from anions to cations, so they compare only between sites with like neighbours, and to about 0.03 electron. A positive imbalance makes Vzz more positive, but uneven p orbitals, which aren't counted, often outweigh it.", "Vzz at other sites: Zn1 +1.67, Zn2 +1.17, Zn3 −0.84, In +1.34. Vzz at In is unsure, since it changes much with the k-points.", "At another element's site that isn't called unsure, a coarser mesh of k-points may change the gradient by up to a quarter, or by 0.04 × 10²¹ V/m² where it is small."]}, "run_times": {"this_property": ["r²SCAN single point with electric field gradients, 2 runs (16 atoms, 800 eV cutoff): 52 s (320 k-points) and 3.2 min (700 k-points) on 16 vCPUs (Intel Xeon).", "r²SCAN single point (16 atoms, 320 k-points): 32 s on 16 vCPUs (Intel Xeon).", "Together these used 74 vCPU-minutes."]}}